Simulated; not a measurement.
{"formula": "Ti3VN4", "space_group": "Pm-3m", "property": "shifts of the vibrations at Γ with pressure", "method": {"name": "harmonic modes at Γ, from force constants by displacements in r²SCAN, in cells with 2% less and more volume, with the shape and atoms relaxed, in the same magnetic order", "program": "The DFT code, with our own scripts for the modes and their slopes", "known_error": "In our only test on a metal, Sb, the slope was nearly twice the measured one, while in 14 insulators without moments, half of 62 measured slopes, all under 10 cm⁻¹ per GPa, were met within 0.4."}, "notes": ["A Grüneisen parameter is −d ln ν/d ln V, and a slope is that times the frequency over the bulk modulus, both at zero pressure and 0 K.", "In our tests, two codes' Grüneisen parameters differed by up to 0.15 for lines above 170 cm⁻¹, and mostly by up to 0.4 for those from 90 to 150, and none under 90 was compared.", "The k-points can move a metal's low modes far: in our tests a denser mesh raised one by half in one metal, and made a large imaginary one real in another.", "The remaining notes are on the crystal's structure and ground state.", "r²SCAN can give a metal moments that are too large, or that the real one lacks, and can choose the wrong order."], "caution": "Some of these results are doubtful; see the notes after them.", "structure": {"cell": {"a": 4.22}, "sites": [["Ti", "3c", 0, 0.5, 0.5], ["V", "1a", 0, 0, 0], ["N", "1b", 0.5, 0.5, 0.5], ["N", "3d", 0.5, 0, 0]], "relaxed_in": "r²SCAN", "starting_structure": "an ordered model of a disordered alloy, made by putting other elements into a structure from the Materials Project or the Crystallography Open Database and relaxing it with the learned potential PET-OMat"}, "values": {"highest_mode_slope_cm-1_per_GPa": 3.0, "highest_mode_gruneisen_parameter": 1.47, "least_gruneisen_parameter_of_modes_from_50_cm-1": 0.74, "modes": [{"frequency_cm-1": 216, "symmetry": "T1u", "allowed_in": "infrared", "gruneisen_parameter": 0.74, "slope_cm-1_per_GPa": 0.6, "kinetic_energy_and_motion": "V 67%, Ti 23%"}, {"frequency_cm-1": 237, "symmetry": "T2u", "allowed_in": "neither Raman nor infrared", "gruneisen_parameter": 1.23, "slope_cm-1_per_GPa": 1.0, "kinetic_energy_and_motion": "Ti 95%"}, {"frequency_cm-1": 299, "symmetry": "T1u", "allowed_in": "infrared", "gruneisen_parameter": 1.78, "slope_cm-1_per_GPa": 1.9, "kinetic_energy_and_motion": "Ti 98%"}, {"frequency_cm-1": 508, "symmetry": "T1u", "allowed_in": "infrared", "gruneisen_parameter": 2.19, "slope_cm-1_per_GPa": 3.9, "kinetic_energy_and_motion": "N 78%, Ti 19%; stretches Ti–N"}, {"frequency_cm-1": 522, "symmetry": "T2u", "allowed_in": "neither Raman nor infrared", "gruneisen_parameter": 2.08, "slope_cm-1_per_GPa": 3.8, "kinetic_energy_and_motion": "N 95%; stretches Ti–N"}, {"frequency_cm-1": 552, "symmetry": "T1u", "allowed_in": "infrared", "gruneisen_parameter": 1.65, "slope_cm-1_per_GPa": 3.2, "kinetic_energy_and_motion": "N 91%; stretches V–N and Ti–N"}, {"frequency_cm-1": 580, "symmetry": "T1u", "allowed_in": "infrared", "gruneisen_parameter": 1.47, "slope_cm-1_per_GPa": 3.0, "kinetic_energy_and_motion": "N 97%"}], "bulk_modulus_GPa": 288}, "ground_state": {"method": "r²SCAN", "program": "dft", "energy_above_hull_meV_per_atom": 1, "magnetic_order": "antiferromagnetic"}, "notes_on_the_results": {"notes": ["If it's really a metal, free electrons largely hide the infrared lines.", "A separate calculation of its harmonic spectrum, by frozen waves, found no imaginary mode at its own wavevectors."]}, "run_times": {"this_property": ["r²SCAN relaxation in a fixed cell, 3 runs (16 atoms, 9×9×9 k-mesh, spin-polarised, 1 step): 8 to 9 s each on 16 vCPUs (AMD EPYC), summing to 26 s.", "r²SCAN finite-difference Γ-point phonons with their ground state, 3 runs (16 atoms, 9×9×9 k-mesh, spin-polarised): 3.8 to 4.1 min each on 16 vCPUs (AMD EPYC), summing to 12 min.", "Together these used 3.2 vCPU-hours."]}}